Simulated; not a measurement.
{"material": "amorphous SiO₂/largely crystalline HfO₂ with an oxide layer of 75% Al and 25% Gd", "family": "dipole layers between amorphous silica and largely crystalline hafnia", "design": {"dopant": "Al", "codopant": "Gd", "share": 25}, "added_cations_1e14_per_cm2": {"Al": 5.44, "Gd": 1.81}, "method": "Learned potentials made this structure. NEP89 quenched the two films, and PET-MAD relaxed them, and then, with every mass set to 25 u, melted the middle of the stack at 5000 K, held it at 3200 K for 4.5 ps, cooled it to 1400 K in 9 ps and then to 100 K, and relaxed it. r²SCAN in VASP at 420 eV (PAW, Γ point, dipole correction) then relaxed it for up to 12 steps, towards 0.12 eV/Å. Atoms tagged 0 stayed where the potentials put them, and those tagged 2 moved as one body. A threshold shift is the vacuum step of a blank, which is the same stack with a layer of HfO₂, less this stack's. The learned potential is poor for open 4f shells, so it melted Y in place of Gd, and only the DFT relaxation tells the two apart. There Gd is trivalent, with its 4f electrons held in the core, so their levels are left out of the gap. Our DFT code has no PAW file of Eu, Gd or Yb with 4f in the core, so VASP calculated these cells. The undoped ones are our DFT code's.", "check_against_measurements": "This method missed its check: for six elements, differences between mean shifts were 0.32 V off, where 0.25 was allowed and predicting no change gives 0.44. That supports a large change's direction, and not its size. The other quantities are unchecked. Measured with Al alone, in other stacks: +40 mV for each 10¹⁴/cm² (Suarez-Segovia et al., IEEE Electron Device Letters), and +0.12 V for 0.56 nm of its oxide (Zheng et al., IEEE Transactions on Electron Devices, 2022). Measured with Gd alone, in other stacks: about −0.35 V from a cap of unknown dose, though +0.11 V without the gate's silicon overlayer (Caraveo-Frescas et al., Applied Physics Letters, 2012).", "limits": "There is no silicon channel, gate metal or fixed charge, and the layer was put at the interface by hand. The potentials have no explicit long-range electrostatics. PET-MAD's energies favour large dipoles more than r²SCAN's do, so it probably exaggerates differences between layers. The slab's free faces can set its gap. The melt's height is fixed by an assumed volume for each oxide, which the added thickness mostly repeats.", "note": "This is one small glass. Its step scatters from glass to glass by 0.6 to 1.2 V, depending on the layer, so only the mean of many is a prediction. A state's shares are of its weight inside VASP's PAW spheres, and another division would give other shares.", "zero_of_the_shifts": "The blank only adds HfO₂ to HfO₂, which should shift nothing, yet its vacuum step lies 0.26 ± 0.05 V from that of the stack with no layer, for an unknown cause. So the zero of these shifts is unsure by about that much, and those from the blank were mostly more negative than the measured ones. This layer's mean shift is negative from the blank and positive from the stack with no layer, so the calculation doesn't show which way it moves a threshold.", "threshold_shift_of_all_cells_V": {"mean": -0.094, "standard_error": 0.076, "cells": 127, "mean_from_the_stack_with_no_layer": 0.171}, "r2SCAN": {"vacuum_step_hafnia_less_silica_eV": -2.588, "slab_gap_eV": 3.003, "highest_filled_state_shares": {"O": 0.99, "Si": 0.0, "Hf": 0.0, "Al": 0.0, "Gd": 0.0}, "lowest_empty_state_shares": {"O": 0.25, "Si": 0.0, "Hf": 0.75, "Al": 0.0, "Gd": 0.0}, "threshold_shift_V": 1.206, "largest_force_left_eV_per_angstrom": 0.171, "dopants": {"Al": {"effective_coordination_number": 3.99, "oxygen_bond_angstrom": 1.8, "share_of_its_oxygens_on_Si": 0.38, "share_of_its_oxygens_on_Hf": 0.67}, "Gd": {"effective_coordination_number": 5.24, "oxygen_bond_angstrom": 2.331, "share_of_its_oxygens_on_Si": 0.33, "share_of_its_oxygens_on_Hf": 0.67}}, "Si_O_Si_bridges": 40, "oxygens_on_one_Si": 16, "O_O_bonds": 0}, "structure_from_the_learned_potentials": {"cell_angstrom": [10.5, 10.5, 29.0], "elements": "O O O O O O O O Si O Si O O O Si O Si O O Si O Si O O Si Si Si O O O Si O O O Si O Si O O O Si O O O O O O O O Si Si Si Si O Si O O O O Si O O Si O Si O Si O O O Si Si Hf O O Hf Hf O O O O Hf O O O O O Hf O Hf O O O O Hf O O Hf O Hf O Hf O O O O O O Hf O O O O Hf Hf Hf O Hf O O Hf O O O Hf O Hf O O O Hf Hf O O Hf O Hf O O O Hf O Hf O Al Al O O Al O O O O O O O Gd Al O O Al O Al Gd", "tags": "00101010110110110010100000011110010101010110100010100010111100111010101121212222121221211112112121121212221122221211212211212212212211211112121111111111111111111111", "positions_angstrom": [[5.346, 7.885, 5.697], [6.791, 5.822, 6.098], [10.135, 0.821, 9.349], [0.037, 2.566, 6.913], [5.408, 4.811, 12.025], [3.437, 4.273, 8.332], [4.437, 6.548, 14.792], [1.665, 0.792, 5.945], [3.137, 9.723, 10.802], [7.972, 1.5, 10.505], [1.586, 2.216, 6.707], [7.148, 4.897, 9.946], [1.996, 0.35, 10.362], [2.336, 8.826, 7.443], [8.529, 0.412, 9.443], [1.741, 3.674, 10.04], [7.77, 0.373, 6.546], [4.191, 5.452, 6.074], [7.86, 3.693, 12.139], [1.474, 7.513, 7.92], [5.981, 1.947, 11.992], [8.383, 5.905, 6.367], [7.542, 0.557, 8.141], [5.347, 9.317, 7.894], [9.937, 8.491, 6.157], [5.214, 8.133, 9.008], [2.143, 9.734, 6.082], [0.504, 4.702, 12.36], [4.606, 2.718, 15.98], [3.885, 8.687, 9.795], [0.47, 0.816, 10.754], [5.153, 6.782, 8.093], [8.458, 3.424, 8.233], [3.721, 2.169, 13.047], [2.932, 2.97, 9.147], [4.281, 0.11, 11.505], [5.375, 6.476, 6.496], [8.654, 9.403, 9.958], [8.534, 5.994, 7.992], [2.272, 8.766, 11.771], [9.028, 3.075, 6.735], [7.63, 0.898, 17.36], [7.478, 6.396, 12.007], [8.937, 9.77, 6.247], [2.592, 6.283, 11.548], [9.098, 7.178, 5.621], [3.725, 9.862, 5.641], [1.899, 6.135, 7.14], [9.81, 4.624, 10.082], [8.52, 4.809, 9.103], [6.658, 7.785, 11.724], [2.922, 4.879, 6.901], [5.168, 9.394, 6.265], [10.449, 7.977, 7.612], [3.543, 10.044, 16.493], [0.84, 8.941, 5.378], [6.38, 7.978, 10.118], [10.486, 7.561, 11.569], [2.163, 10.249, 17.299], [0.439, 3.849, 10.981], [6.382, 10.398, 5.832], [2.355, 1.893, 8.094], [1.534, 7.424, 11.123], [4.001, 2.413, 10.237], [7.581, 2.092, 11.946], [8.192, 1.866, 6.038], [4.438, 1.732, 11.655], [2.261, 3.598, 6.109], [1.556, 7.353, 9.499], [8.988, 4.465, 5.883], [0.898, 4.886, 13.933], [6.958, 4.917, 11.556], [3.877, 2.352, 23.197], [2.968, 2.926, 18.566], [2.588, 4.105, 23.567], [5.879, 7.384, 16.092], [1.211, 4.103, 22.097], [0.089, 9.354, 21.8], [7.869, 5.847, 21.606], [7.864, 9.348, 21.606], [6.392, 8.53, 17.648], [3.874, 9.352, 23.197], [6.506, 8.581, 14.745], [5.342, 5.852, 21.799], [5.028, 7.602, 23.618], [2.71, 5.199, 16.658], [2.615, 9.352, 21.614], [4.236, 4.047, 17.445], [5.795, 5.441, 17.243], [4.109, 6.077, 12.786], [8.028, 4.14, 19.547], [7.833, 7.6, 23.558], [6.504, 0.57, 19.922], [3.374, 5.555, 18.97], [1.211, 7.604, 22.099], [1.301, 8.579, 14.918], [2.583, 0.602, 23.568], [3.677, 7.059, 20.091], [1.514, 7.444, 19.937], [3.879, 5.852, 23.195], [3.873, 8.452, 16.268], [6.462, 4.103, 22.092], [9.61, 1.691, 18.769], [10.274, 7.604, 23.622], [5.03, 4.102, 23.619], [2.585, 7.605, 23.57], [10.346, 1.331, 16.097], [0.611, 4.248, 20.018], [9.122, 9.352, 23.189], [2.619, 5.856, 21.613], [0.092, 2.354, 21.801], [5.338, 9.354, 21.802], [3.567, 8.812, 19.069], [9.124, 2.353, 23.19], [5.522, 9.438, 19.05], [7.497, 10.143, 14.135], [5.025, 0.603, 23.621], [1.162, 2.426, 19.128], [7.832, 0.604, 23.554], [10.272, 0.603, 23.618], [2.454, 6.941, 15.473], [9.622, 5.949, 18.558], [7.835, 4.105, 23.567], [6.142, 2.844, 18.031], [6.455, 0.604, 22.089], [7.866, 2.361, 21.606], [1.388, 9.261, 18.809], [0.094, 5.855, 21.806], [10.276, 4.101, 23.62], [0.334, 6.076, 14.941], [1.209, 0.603, 22.096], [9.124, 5.851, 23.192], [1.291, 0.498, 19.871], [0.652, 3.688, 17.544], [6.458, 7.604, 22.088], [1.307, 7.303, 17.285], [1.372, 5.529, 18.223], [10.084, 9.453, 17.817], [4.796, 0.23, 17.369], [2.617, 2.35, 21.615], [7.825, 5.094, 17.506], [5.339, 2.354, 21.801], [7.654, 2.086, 19.181], [3.246, 0.369, 15.097], [4.381, 1.642, 14.574], [10.266, 3.109, 16.105], [10.431, 10.311, 11.966], [7.75, 8.903, 12.348], [9.396, 8.915, 11.446], [5.2, 7.698, 12.384], [0.615, 3.467, 14.64], [8.224, 1.233, 13.13], [7.927, 6.674, 16.303], [9.213, 9.67, 14.993], [6.043, 0.944, 14.969], [0.233, 2.281, 11.442], [0.752, 0.05, 14.404], [9.404, 5.161, 20.115], [5.646, 7.615, 20.059], [8.644, 3.738, 16.45], [5.99, 1.503, 16.727], [2.456, 5.425, 13.958], [9.391, 0.528, 17.351], [9.865, 7.803, 16.09]]}, "structure_after_r2SCAN": {"cell_angstrom": [10.5, 10.5, 29.0], "elements": "O O O O O O O O Si O Si O O O Si O Si O O Si O Si O O Si Si Si O O O Si O O O Si O Si O O O Si O O O O O O O O Si Si Si Si O Si O O O O Si O O Si O Si O Si O O O Si Si Hf O O Hf Hf O O O O Hf O O O O O Hf O Hf O O O O Hf O O Hf O Hf O Hf O O O O O O Hf O O O O Hf Hf Hf O Hf O O Hf O O O Hf O Hf O O O Hf Hf O O Hf O Hf O O O Hf O Hf O Al Al O O Al O O O O O O O Gd Al O O Al O Al Gd", "tags": "00101010110110110010100000011110010101010110100010100010111100111010101121212222121221211112112121121212221122221211212211212212212211211112121111111111111111111111", "positions_angstrom": [[5.346, 7.885, 5.697], [6.791, 5.822, 6.098], [10.084, 0.669, 9.281], [0.037, 2.566, 6.913], [5.316, 4.6, 11.936], [3.437, 4.273, 8.332], [4.25, 6.193, 14.667], [1.665, 0.792, 5.945], [3.07, 9.598, 10.768], [7.959, 1.358, 10.565], [1.586, 2.216, 6.707], [7.157, 4.837, 9.962], [1.939, 0.222, 10.322], [2.336, 8.826, 7.443], [8.478, 0.32, 9.435], [1.766, 3.64, 10.079], [7.77, 0.373, 6.546], [4.191, 5.452, 6.074], [7.779, 3.528, 12.166], [1.474, 7.513, 7.92], [5.899, 1.795, 12.002], [8.383, 5.905, 6.367], [7.542, 0.557, 8.141], [5.347, 9.317, 7.894], [9.937, 8.491, 6.157], [5.214, 8.133, 9.008], [2.143, 9.734, 6.082], [0.312, 4.51, 12.326], [4.274, 2.298, 15.855], [3.84, 8.592, 9.763], [0.413, 0.684, 10.682], [5.153, 6.782, 8.093], [8.458, 3.424, 8.233], [3.537, 1.985, 12.93], [2.932, 2.97, 9.147], [4.232, -0.023, 11.456], [5.375, 6.476, 6.496], [8.538, 9.293, 9.905], [8.534, 5.994, 7.992], [2.19, 8.668, 11.763], [9.028, 3.075, 6.735], [7.299, 0.431, 17.134], [7.359, 6.228, 12.078], [8.937, 9.77, 6.247], [2.409, 6.163, 11.564], [9.098, 7.178, 5.621], [3.725, 9.862, 5.641], [1.899, 6.135, 7.14], [9.835, 4.61, 10.024], [8.52, 4.809, 9.103], [6.516, 7.593, 11.739], [2.922, 4.879, 6.901], [5.168, 9.394, 6.265], [10.449, 7.977, 7.612], [3.216, 9.638, 16.31], [0.84, 8.941, 5.378], [6.328, 7.888, 10.149], [10.36, 7.469, 11.559], [1.818, 9.817, 17.1], [0.388, 3.738, 10.913], [6.382, 10.398, 5.832], [2.355, 1.893, 8.094], [1.414, 7.342, 11.119], [4.005, 2.326, 10.182], [7.503, 1.92, 11.997], [8.192, 1.866, 6.038], [4.372, 1.602, 11.588], [2.261, 3.598, 6.109], [1.499, 7.339, 9.503], [8.988, 4.465, 5.883], [0.755, 4.478, 13.872], [6.889, 4.749, 11.555], [3.377, 1.821, 22.938], [2.656, 2.448, 18.363], [2.088, 3.574, 23.308], [5.682, 6.974, 15.926], [0.711, 3.572, 21.838], [-0.411, 8.823, 21.541], [7.369, 5.316, 21.347], [7.363, 8.818, 21.346], [6.103, 8.067, 17.528], [3.373, 8.821, 22.938], [6.345, 8.263, 14.684], [4.842, 5.322, 21.54], [4.527, 7.071, 23.359], [2.445, 4.769, 16.485], [2.115, 8.821, 21.355], [3.933, 3.623, 17.29], [5.501, 4.988, 17.1], [3.959, 5.796, 12.696], [7.777, 3.617, 19.269], [7.333, 7.07, 23.299], [6.092, 0.067, 19.698], [3.016, 5.062, 18.797], [0.71, 7.074, 21.839], [1.043, 8.125, 14.734], [2.082, 0.071, 23.309], [3.245, 6.573, 19.896], [1.086, 6.93, 19.714], [3.379, 5.321, 22.936], [3.584, 8.06, 16.095], [5.962, 3.572, 21.833], [9.262, 1.188, 18.557], [9.774, 7.074, 23.363], [4.529, 3.571, 23.36], [2.085, 7.074, 23.311], [10.12, 0.923, 15.985], [0.282, 3.725, 19.768], [8.622, 8.821, 22.93], [2.119, 5.325, 21.354], [-0.409, 1.823, 21.542], [4.838, 8.823, 21.543], [3.166, 8.302, 18.857], [8.624, 1.822, 22.931], [5.12, 8.948, 18.855], [7.272, 9.876, 14.086], [4.525, 0.072, 23.362], [0.852, 1.907, 18.836], [7.332, 0.074, 23.295], [9.772, 0.072, 23.359], [2.224, 6.56, 15.343], [9.324, 5.464, 18.266], [7.335, 3.574, 23.308], [5.832, 2.381, 17.882], [5.955, 0.073, 21.83], [7.366, 1.83, 21.347], [1.044, 8.767, 18.587], [-0.406, 5.324, 21.546], [9.776, 3.57, 23.361], [0.164, 5.587, 14.949], [0.708, 0.072, 21.837], [8.623, 5.32, 22.933], [0.906, 0.004, 19.643], [0.34, 3.243, 17.32], [5.958, 7.073, 21.829], [1.05, 6.898, 17.128], [1.048, 5.07, 17.967], [9.752, 8.976, 17.643], [4.461, -0.214, 17.215], [2.117, 1.819, 21.356], [7.514, 4.58, 17.261], [4.839, 1.823, 21.542], [7.332, 1.569, 18.986], [2.953, -0.012, 14.916], [4.089, 1.281, 14.419], [9.973, 2.676, 15.877], [10.319, 10.184, 11.886], [7.609, 8.745, 12.321], [9.251, 8.798, 11.384], [5.036, 7.44, 12.341], [0.44, 3.016, 14.473], [8.082, 1.021, 13.199], [7.617, 6.174, 16.082], [8.959, 9.362, 14.975], [5.721, 0.567, 14.817], [0.178, 2.162, 11.308], [0.564, -0.329, 14.261], [9.139, 4.629, 19.795], [5.203, 7.1, 19.837], [8.333, 3.269, 16.164], [5.649, 1.064, 16.582], [2.301, 5.04, 13.864], [9.063, 0.036, 17.097], [9.564, 7.366, 15.906]]}, "run_times": ["melt and quench of 2 cells with the learned potential PET-MAD, 64 runs (164 atoms): 2,095 to 5,584 s each on 4 vCPUs (AMD EPYC, Intel Xeon).", "r²SCAN relaxation in VASP, 128 runs (164 atoms): 663 to 18,390 s each on 16 vCPUs (AMD EPYC, Intel Xeon).", "HSE06 single point in VASP, 4 runs (164 atoms): 1,049 to 1,639 s each on 16 vCPUs (AMD EPYC, Intel Xeon)."]}